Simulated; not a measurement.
{"conductor": "CoSi2 (fluorite)", "space_group": "Fm-3m (225)", "shape": "a free-standing (111) film with both faces ending in Si that, as cut, lies 0.77 Å above the next layer, of Co", "atoms_in_the_bare_cut's_repeat": "Co8Si16", "nominal_thickness_nm_at_r²SCAN's_lattice": 2.45, "series": ["The (111) films of CoSi2 (fluorite) with both faces ending in Si that, as cut, lies 0.77 Å above the next layer, of Co"], "about": "The ballistic conductance counts the channels that are open along the current, with the atoms at rest. It's the most that this perfect periodic structure could pass, with ideal contacts, and isn't a resistivity: a real line conducts far less once it's longer than a mean free path, and roughness can scatter its surface's states most.", "method": "Plane-wave PAW DFT in VASP, in r²SCAN, PBEsol and RPBE, at 450 eV, with the datasets Si and Co, about 15 Å of vacuum and no dipole correction. The structure is r²SCAN's, and in PBEsol and RPBE it's scaled evenly to that method's own bulk volume, without being relaxed again. The self-consistent run, which gives the work function, has a Gaussian smearing of 0.06 eV, and k-points that span 60 Å or more. In its fixed potential we took the bands and their slopes at 733 k-points in r²SCAN, on a mesh that is 3 times as fine near the Fermi level. Our own script then continued each level linearly across its cell of that mesh, found the chemical potential at 300 K, and averaged the number of open channels over the electrons' energies. The bulk's values are calculated likewise, along the same direction. The nominal thickness is that of a layer that holds the conductor's atoms at the bulk's mean volume for an atom. The excess energy is at 0 K, over as much of the bulk crystal as its atoms make. 1 fΩ m² is 10⁻¹⁵ Ω m², and one quantum is 77.5 µS.", "structure_found_by": "It's a flat cut through the crystal. It keeps r²SCAN's bulk lattice along its plane, in the shortest repeat. PBEsol relaxed all its atoms, both as cut and from a shaken start with no symmetry. The shaken one ended no lower, to within 8 meV, so r²SCAN then relaxed the other. Longer repeats and other packings weren't searched, so it needn't be the lowest form, and a real film might reconstruct or break up. r²SCAN's relaxation has 0.1 eV of smearing, and k-points that span 40 Å or more. With those it also tried a start with parallel moments and one with mixed signs. No moment of 0.1 μB stayed that lowers the cell by 3 meV, so the final runs start with no spin.", "tests": "Our sums gave free electrons' exact conductance within 1% in one, two and three dimensions, but they can miscount at a node or a small gap, usually upwards, unless the mesh there is very fine. Several metals' bulk conductances are within about 1% of those that a second code, our DFT code, gave by another method, and CoSi's and CuAl2's within 3%. A finer mesh moved most tested bulks' by at most about 1%. In seven films, of Cu, Ru, Mo, NiAl, MoP, CoSi and NbAs, a cutoff of 600 eV, 5 Å more vacuum, denser k-points or a finer mesh for the bands moved r²SCAN's conductance by at most 1.1%, its excess energy by 0.4% and its work function by 0.03 eV (0.7%). ", "lab_check": "The conductance hasn't been checked against measurements. The work functions missed our check, on 24 clean faces of ten elements, in films of 1.5 nm or more, against Derry, Kern and Worth's recommended values (as arXiv:1902.07811 quotes them). On average r²SCAN's were 0.28 eV (5.9%) off, PBEsol's 0.20 eV (4.2%) and RPBE's 0.41 eV (8.7%), mostly too low, where our mark was 5%. Their changes between faces were 38 to 43% off, against a mark of 35%, though about 89% had the right sign.", "results": {"r²SCAN": {"ballistic_conductance_along": {"[10-1]": {"in_quanta_of_2e2_over_h_per_nm_of_width": 24.9, "per_area_of_the_cross_section_per_fOhm_m2": 0.787, "the_bulk's_per_fOhm_m2": 0.799, "over_the_bulk's": 0.986, "quanta_with_the_chemical_potential_shifted_by_eV": {"-0.2": 25.4, "-0.1": 24.5, "+0.1": 23.5, "+0.2": 21.3}, "conductivity_over_the_bulk's_if_all_states_had_one_lifetime": 0.78}, "[1-21]": {"in_quanta_of_2e2_over_h_per_nm_of_width": 25.0, "per_area_of_the_cross_section_per_fOhm_m2": 0.79, "the_bulk's_per_fOhm_m2": 0.812, "over_the_bulk's": 0.973, "quanta_with_the_chemical_potential_shifted_by_eV": {"-0.2": 25.0, "-0.1": 24.3, "+0.1": 23.7, "+0.2": 21.4}, "conductivity_over_the_bulk's_if_all_states_had_one_lifetime": 0.78}}, "density_of_states_at_the_chemical_potential_per_eV_and_atom_of_the_conductor": 0.443, "the_bulk's_density_of_states": 0.32, "work_function_eV": 5.24, "excess_energy_eV_per_atom": 0.108, "excess_energy_per_nominal_surface_J_m2": 1.7}, "PBEsol": {"lengths_scaled_by": 0.9999, "ballistic_conductance_along": {"[10-1]": {"in_quanta_of_2e2_over_h_per_nm_of_width": 24.8, "per_area_of_the_cross_section_per_fOhm_m2": 0.783, "the_bulk's_per_fOhm_m2": 0.804, "over_the_bulk's": 0.974, "quanta_with_the_chemical_potential_shifted_by_eV": {"-0.2": 25.4, "-0.1": 24.3, "+0.1": 23.4, "+0.2": 20.8}, "conductivity_over_the_bulk's_if_all_states_had_one_lifetime": 0.771}, "[1-21]": {"in_quanta_of_2e2_over_h_per_nm_of_width": 24.9, "per_area_of_the_cross_section_per_fOhm_m2": 0.786, "the_bulk's_per_fOhm_m2": 0.819, "over_the_bulk's": 0.96, "quanta_with_the_chemical_potential_shifted_by_eV": {"-0.2": 25.2, "-0.1": 24.1, "+0.1": 23.6, "+0.2": 21.0}, "conductivity_over_the_bulk's_if_all_states_had_one_lifetime": 0.771}}, "density_of_states_at_the_chemical_potential_per_eV_and_atom_of_the_conductor": 0.463, "the_bulk's_density_of_states": 0.337, "work_function_eV": 5.14, "excess_energy_eV_per_atom": 0.11, "excess_energy_per_nominal_surface_J_m2": 1.73}, "RPBE": {"lengths_scaled_by": 1.0134, "ballistic_conductance_along": {"[10-1]": {"in_quanta_of_2e2_over_h_per_nm_of_width": 24.4, "per_area_of_the_cross_section_per_fOhm_m2": 0.761, "the_bulk's_per_fOhm_m2": 0.783, "over_the_bulk's": 0.971, "quanta_with_the_chemical_potential_shifted_by_eV": {"-0.2": 25.5, "-0.1": 24.0, "+0.1": 23.0, "+0.2": 20.5}, "conductivity_over_the_bulk's_if_all_states_had_one_lifetime": 0.771}, "[1-21]": {"in_quanta_of_2e2_over_h_per_nm_of_width": 24.5, "per_area_of_the_cross_section_per_fOhm_m2": 0.764, "the_bulk's_per_fOhm_m2": 0.798, "over_the_bulk's": 0.958, "quanta_with_the_chemical_potential_shifted_by_eV": {"-0.2": 25.3, "-0.1": 23.8, "+0.1": 23.2, "+0.2": 20.7}, "conductivity_over_the_bulk's_if_all_states_had_one_lifetime": 0.771}}, "density_of_states_at_the_chemical_potential_per_eV_and_atom_of_the_conductor": 0.48, "the_bulk's_density_of_states": 0.354, "work_function_eV": 5.0, "excess_energy_eV_per_atom": 0.087, "excess_energy_per_nominal_surface_J_m2": 1.33}}, "agreement_on_the_conductance_per_area": {"[10-1]": {"range_across_methods_as_percent_of_their_mean": 3, "it_is": "within 3% of the bulk's in at least one method"}, "[1-21]": {"range_across_methods_as_percent_of_their_mean": 3, "it_is": "within 3% of the bulk's in at least one method"}}, "inside_the_film": {"about": "In r²SCAN. The shares of the conductance along [10-1] weigh each state by its projections on the atoms' spheres, which favour d orbitals.", "layers": 24, "spacings_of_the_top_layers_in_the_bulk_and_here_A": [[0.767, 0.652], [0.767, 0.776], [1.534, 1.514]], "percent_of_the_conductance_by_layer_from_the_top": [["Si", 2.2], ["Co", 12.1], ["Si", 1.5], ["Si", 1.3], ["Co", 9.3], ["Si", 1.3], ["Si", 1.2], ["Co", 9.1], ["Si", 1.1], ["Si", 1.2], ["Co", 8.5], ["Si", 1.1], ["Si", 1.1], ["Co", 8.5], ["Si", 1.2], ["Si", 1.1], ["Co", 9.1], ["Si", 1.2], ["Si", 1.3], ["Co", 9.3], ["Si", 1.3], ["Si", 1.5], ["Co", 12.1], ["Si", 2.2]]}, "structure_in_r²SCAN": {"repeat_A": [[3.757, 0.0, 0.0], [1.8785, 3.2536, 0.0]], "currents'_directions": {"[10-1]": [1.0, 0.0, 0.0], "[1-21]": [0.0, -1.0, 0.0]}, "atoms_A": [["Si", 0.0, 0.0, 7.603], ["Co", 3.757, 2.169, 8.255], ["Si", 1.878, 1.085, 9.03], ["Si", 3.757, 2.169, 10.544], ["Co", 1.878, 1.085, 11.332], ["Si", 0.0, 0.0, 12.091], ["Si", 1.878, 1.085, 13.637], ["Co", 0.0, 0.0, 14.396], ["Si", 3.757, 2.169, 15.157], ["Si", 0.0, 0.0, 16.699], ["Co", 3.757, 2.169, 17.459], ["Si", 1.878, 1.085, 18.239], ["Si", 3.757, 2.169, 19.761], ["Co", 1.878, 1.085, 20.541], ["Si", 0.0, 0.0, 21.301], ["Si", 1.878, 1.085, 22.843], ["Co", 0.0, 0.0, 23.604], ["Si", 3.757, 2.169, 24.363], ["Si", 0.0, 0.0, 25.909], ["Co", 3.757, 2.169, 26.668], ["Si", 1.878, 1.085, 27.456], ["Si", 3.757, 2.169, 28.97], ["Co", 1.878, 1.085, 29.745], ["Si", 0.0, 0.0, 30.397]]}, "run_times": ["r²SCAN relaxation of a bulk crystal, in VASP, 2 runs (3 atoms): 20 to 49 s each on 16 vCPUs (AMD EPYC).", "r²SCAN bands of a bulk crystal, in VASP (3 atoms): 301 s on 32 vCPUs (AMD EPYC).", "PBEsol relaxation of a bulk crystal, in VASP, 2 runs (3 atoms): 12 to 26 s each on 16 vCPUs (AMD EPYC).", "PBEsol bands of a bulk crystal, in VASP (3 atoms): 138 s on 32 vCPUs (AMD EPYC).", "RPBE relaxation of a bulk crystal, in VASP, 2 runs (3 atoms): 9 to 20 s each on 16 vCPUs (AMD EPYC).", "RPBE bands of a bulk crystal, in VASP (3 atoms): 169 s on 32 vCPUs (AMD EPYC).", "PBEsol relaxation of a film, in VASP, 2 runs (24 atoms): 331 to 2,650 s each on 16 vCPUs (AMD EPYC).", "r²SCAN relaxation of a film, in VASP (24 atoms): 1,288 s on 16 vCPUs (Intel Xeon).", "r²SCAN single point of a film, in VASP, 2 runs (24 atoms): 1,326 to 1,550 s each on 16 vCPUs (Intel Xeon).", "r²SCAN bands of a film, in VASP (24 atoms): 11,724 s on 16 vCPUs (AMD EPYC).", "r²SCAN single point of a bulk crystal, in VASP (3 atoms): 129 s on 16 vCPUs (AMD EPYC).", "PBEsol bands of a film, in VASP (24 atoms): 4,854 s on 16 vCPUs (AMD EPYC).", "PBEsol single point of a bulk crystal, in VASP (3 atoms): 29 s on 16 vCPUs (AMD EPYC).", "RPBE bands of a film, in VASP (24 atoms): 3,286 s on 16 vCPUs (AMD EPYC).", "RPBE single point of a bulk crystal, in VASP (3 atoms): 45 s on 16 vCPUs (AMD EPYC)."]}